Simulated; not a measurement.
{"formula": "Cs4PuCl6", "space_group": "Cmce", "property": "relaxed structure and formation energy", "method": {"name": "r²SCAN+U (U = 1 eV on Pu)", "program": "dft", "known_error": "On 18 oxides and halides of Np and Pu in our tests, each left out of the fit of its elements' energies, it missed measured formation enthalpies by 0.04 eV per atom on average, but, partly against estimated enthalpies, it put some halides 0.05 to 0.27 too low."}, "notes": ["A learned potential took the relaxation's first steps, and DFT finished it. No distortion of lower symmetry was looked for, except any that an order of spins or orbitals brings, so the crystal may be unstable against one.", "The values with spin–orbit coupling rest on a further run, with no atom moved and the spins started along c. All the others leave it out.", "The hull is built from a list of measured and predicted phases of these elements, in the same method. Most of those were relaxed by a learned potential and then loosely by DFT, which in a few left the potential's cell as it was.", "The energies of the metals with a U, and of O₂, F₂ and Cl₂, each have a shift that is fitted to measured formation enthalpies.", "The density takes Pu's mass number as 244.", "A label such as Cs1 counts that element's sites, in the structure's order.", "The formation energy is relative to bcc Cs, Pu's fitted energy and Cl₂'s fitted energy.", "Our list of phases has no other structure of this formula, so none was compared.", "In our tests, r²SCAN+U put plutonium's dihalides, Pu₂Cl₅ and Pu₂Br₅ 40 to 110 meV per atom below mixtures of the metal and the trihalide. That is doubtful, since a study of the phase diagram of Pu and PuCl₃ found no lower chloride (Los Alamos report LADC-5728).", "The moments on plutonium are the spins alone, without the orbital moment, which opposes the spin and is usually as large or larger. The real moments on plutonium, and their order, may be quite different, or they may vanish. With five 5f electrons plutonium's real moment is about 1 μB at most, and with six it is zero, so a larger spin here doesn't mean a larger real moment.", "Plutonium has no stable isotope, so this crystal is radioactive.", "Its two gaps alone don't show whether spin–orbit coupling has inverted the bands.", "The formation energy isn't corrected for spin–orbit coupling.", "In our tests on NpO₂ and PuO₂, the gap in r²SCAN+U was 0.9 to 1.4 eV too narrow (against the measured gaps in McCleskey et al., J. Appl. Phys. 113, 013515, 2013).", "With spin–orbit coupling a gap in r²SCAN+U is usually too narrow, unless the bands are inverted, so it needn't be nearer the real one than the gap without.", "r²SCAN+U can choose the wrong magnetic order, or give one to a crystal that really has none."], "caution": "Some of these results are doubtful; see the notes after them.", "structure": {"cell": {"a": 13.877, "b": 12.783, "c": 9.57}, "sites": [["Cs", "8e", 0.25, 0.1142, 0.25], ["Cs", "8f", 0, 0.1794, 0.6159], ["Pu", "4a", 0, 0, 0], ["Cl", "8f", 0, 0.0791, 0.2827], ["Cl", "16g", 0.1486, 0.1439, 0.9147]], "relaxed_in": "r²SCAN+U (U = 1 eV on Pu)", "before_relaxation": {"source": "a calculated one from the Alexandria database", "space_group": "P4/mnc", "cell": {"a": 9.581, "c": 10.082}, "sites": [["Cs", "8g", 0.1743, 0.6743, 0.25], ["Pu", "2a", 0, 0, 0], ["Cl", "4e", 0, 0, 0.2803], ["Cl", "8h", 0.0885, 0.2878, 0]]}}, "values": {"formation_energy_eV_per_atom": -2.262, "energy_above_hull_meV_per_atom": 5, "band_gap_eV": 0.56, "gap_is_direct": true, "least_direct_gap_eV": 0.56, "density_g_per_cm3": 3.87, "volume_Å3_per_atom": 38.58, "magnetic_order": "ferromagnetic", "kind_of_order_is_decided_in_this_method": false, "net_moment_μB_per_formula_unit": 6.0, "band_gap_with_spin_orbit_eV": 0.23, "dimensions_of_bonding": 3, "is_polar": false, "nearest_neighbours_Å": {"Pu–Cl": 2.88, "Cs–Cl": 3.44}, "neighbours": {"Cs1": "8 Cl at 3.51 to 3.92 Å", "Cs2": "7 Cl at 3.44 to 3.61 Å", "Pu": "6 Cl (4 at 2.88 and 2 at 2.89 Å) [PuCl₆ octahedron]", "Cl1": "1 Pu at 2.89 Å and 5 Cs (2 at 3.44, 1 at 3.48 and 2 at 3.51 Å)", "Cl2": "1 Pu at 2.88 Å and 5 Cs at 3.52 to 3.92 Å"}, "lowest_mixture_of_other_formulas": [{"formula": "Cs3PuCl6", "space_group": "C2/c", "share_of_atoms": 0.606, "formation_energy_eV_per_atom": -2.399, "structure_is_by_analogy": true}, {"formula": "CsCl", "space_group": "Pm-3m", "share_of_atoms": 0.364, "formation_energy_eV_per_atom": -2.236, "structure_is_from": "the Materials Project"}, {"formula": "Pu", "share_of_atoms": 0.03}], "energy_above_that_mixture_meV_per_atom": 5}, "notes_on_the_results": {"notes": ["The crystal's relaxation moved far from the starting structure.", "The crystal's relaxation began in space group P4/mnc with 22 atoms in the primitive cell, and didn't keep that symmetry.", "The lowest calculated mixture of competing phases rests on the fitted energy of Pu, with which that metal's compounds can be off by 1 eV for each of its atoms. Alloys and other metal-rich compounds of Pu are left out in r²SCAN+U, and one of them might lower the mixture.", "The magnetic order is undecided, since the lowest states are too close to rank with confidence.", "The gap depends on the order: in r²SCAN+U and on the same k-points, another state, with opposed spins and no net moment, has a gap that is 0.06 eV wider.", "Occupations of the f shells' natural orbitals, out of 1 for each spin, with U = 1 eV on Pu: Pu, majority 1.00 × 2, 0.99 × 2, 0.98 × 2, 0.02 and minority 0.02 × 2, 0.01 × 4, 0.00. These 5f orbitals are found without spin–orbit coupling, which would mix them, so the real states are combinations of them.", "The electrons with a U may settle in several states, and this is the lowest that a search found in this cell. The orbitals with a U have less symmetry than the starting structure, and the atoms were free to follow. An order of f orbitals can distort a crystal far more here than it really does.", "The band gap is direct, at Γ. Both edges of the gap belong to the majority spin. The valence bands are as high at the zone-boundary point k = (0, 0, 0.5), to within 0.01 eV. Here k is in the reciprocal axes of the conventional cell."]}, "run_times": {"relaxation_and_ground_state": ["The learned potential PET-OMat, first guess at the structure, which DFT may not use (22 atoms): 11 s on 4 vCPUs (AMD EPYC).", "r²SCAN+U single point, 6 runs (22 atoms, spin-polarised): from 45 s (8 k-points, light settings) to 8.6 min (12 k-points) on 4 vCPUs (Intel Xeon), summing to 20 min.", "r²SCAN+U single point, 12 runs (spin-polarised): from 21 s (22 atoms, 36 k-points, light settings) to 17 min (22 atoms, 64 k-points) on 16 vCPUs, summing to 35 min.", "r²SCAN+U search for the lowest filling of the orbitals, 3 runs (22 atoms, 4 k-points, spin-polarised, light settings): 4.6 to 8.5 min each on 4 vCPUs (Intel Xeon), summing to 19 min.", "r²SCAN+U relaxation, with its SCF unconverged, 6 runs (spin-polarised): from 2.2 min (22 atoms, 3×3×3 k-mesh) to 48 min (44 atoms, 32 k-points) on 16 vCPUs (Intel Xeon), summing to 1.9 h.", "r²SCAN+U relaxation, 4 runs (22 atoms, 3×3×3 k-mesh, spin-polarised): from 3.6 min (2 steps) to 89 min (24 steps) on 16 vCPUs (Intel Xeon), summing to 2.0 h.", "r²SCAN+U relaxation, 4 runs (spin-polarised, 2 steps): from 11 min (22 atoms, 64 k-points) to 35 min (44 atoms, 32 k-points) on 32 vCPUs (Intel Xeon), summing to 77 min.", "r²SCAN+U single point with band energies, 3 runs (22 atoms, spin-polarised): from 37 s (3×3×3 k-mesh, bands at 15 k-points) to 4.2 min (64 k-points, bands at 85 k-points) on 16 vCPUs, summing to 6.1 min.", "r²SCAN+U+SOC single point with band energies (22 atoms, 3×3×3 k-mesh, bands at 15 k-points): 17 min on 16 vCPUs (Intel Xeon).", "r²SCAN+U+SOC single point with band energies (22 atoms, 3×3×3 k-mesh, with a search for the band edges over many further k-points): 16 min on 32 vCPUs (AMD EPYC).", "Together these used 129 vCPU-hours."]}}